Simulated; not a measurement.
{"formula": "RuRhInSn", "space_group": "Pmmm", "property": "Mössbauer parameters", "of": {"nucleus": "99Ru"}, "method": {"name": "r²SCAN", "program": "dft", "known_error": "In our tests its isomer shifts missed 11 measured ones by 0.06 mm/s on average, of a range of 1.9."}, "notes": ["The parameters are for atoms at rest. Velocities are for the γ ray of 89.4 keV. The coupling is eQVzz, for the excited level's tabulated quadrupole moment Q of +231 mb (Stone, IAEA, INDC(NDS)-0833, 2021).", "The isomer shift is against Ru metal, from the density at the nucleus by a straight line that is fitted to the measured shifts of 11 sites. Four of those are complex ions, which we calculated in salts of our own choice. We haven't compared this nucleus's calculated couplings with measured ones.", "Spin–orbit coupling is left out, which can move the gradients at and beside In and Sn. In our tests it moved some heavy elements' by next to nothing, and Bi's in Bi₂Se₃ by over half.", "Where the asymmetry is near 1, the signs and Vzz's axis say little."], "values": {"sites": {"Ru": {"isomer_shift_mm_per_s": -0.83, "quadrupole_coupling_mm_per_s": -0.2, "Vzz_1e21_V_per_m2": -2.61, "asymmetry": 0.82, "Vzz_axis": "along c"}}}, "structure": {"cell": {"a": 3.241, "b": 4.485, "c": 4.537}, "sites": [["Ru", "1a", 0, 0, 0], ["Rh", "1g", 0, 0.5, 0.5], ["In", "1d", 0.5, 0, 0.5], ["Sn", "1f", 0.5, 0.5, 0]], "relaxed_in": "r²SCAN", "starting_structure": "a calculated one from the Alexandria database"}, "ground_state": {"method": "r²SCAN", "program": "dft", "energy_above_hull_meV_per_atom": 84, "magnetic_order": "none"}, "notes_on_the_results": {"notes": ["By Löwdin's projections, Ru's d orbitals hold 7.68 electrons, and dxy + dx²−y² − (dxz + dyz)/2 − dz² is −0.10, with z along the axis of Vzz. These counts move charge from anions to cations, so they compare only between sites with like neighbours, and to about 0.03 electron. A positive imbalance makes Vzz more positive, but uneven p orbitals, which aren't counted, often outweigh it."]}, "run_times": {"this_property": ["r²SCAN single point with electric field gradients, 2 runs (4 atoms): 12 s (5,746 k-points) and 23 s (15,300 k-points) on 16 vCPUs (AMD EPYC).", "r²SCAN single point (4 atoms, 3,146 k-points): 53 s on 4 vCPUs (AMD EPYC).", "Together these used 13 vCPU-minutes."]}}